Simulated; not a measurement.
{"material": "amorphous Sn₇₅Ga₁₆In₉ oxide", "nominal_atomic_percent": {"Ga": 5.57, "In": 3.13, "O": 65.22, "Sn": 26.09}, "how_its_cells_were_made": "The learned potential PET-MAD-S 1.6 cooled 6 melts of about 100 atoms (starting temperature 3200 to 3600 K) at 71 to 80 K/ps, with its pressure corrected to DFT's, to 45% of their starting temperature, and then to 300 K in a few ps. VASP, in r²SCAN+rVV10 without spin, then relaxed each glass's atoms and volume at 0 K. Springs kept the hot anions from pairing. So fast a quench leaves more disorder than a real glass has, and the composition may really crystallise or unmix.", "cell": "Number 1 of 6. One cell's values scatter about the glass's.", "atoms_in_the_cell": {"Ga": 5, "In": 3, "O": 64, "Sn": 26}, "structure": {"method": "A learned potential's quench, last relaxed in r²SCAN+rVV10 by our DFT code.", "cubic_cell_side_angstrom": 10.775, "positions_angstrom": {"Ga": [[1.61, 10.3, 10.64], [6.1, 4.08, 2.16], [1.31, 4.18, 2.74], [9.48, 9.85, 1.36], [7.93, 8.19, 3.77]], "In": [[4.89, 10.59, 8.76], [4.22, 3.02, 4.1], [6.79, 5.59, 5.2]], "O": [[3.92, 0.98, 3.33], [8.81, 0.68, 2.23], [5.77, 1.0, 10.34], [7.97, 7.73, 9.94], [0.84, 8.38, 4.9], [6.22, 0.35, 5.0], [5.65, 8.75, 9.46], [10.15, 3.72, 2.75], [3.32, 6.96, 8.06], [3.26, 6.47, 5.02], [8.17, 6.9, 6.59], [7.96, 4.38, 6.5], [9.24, 6.92, 3.94], [6.2, 2.19, 2.68], [5.69, 3.82, 5.42], [7.83, 9.26, 7.68], [8.96, 0.63, 8.38], [7.61, 3.02, 8.72], [4.97, 7.52, 1.28], [1.13, 2.0, 6.98], [4.71, 9.67, 6.81], [2.22, 3.61, 4.28], [10.18, 7.81, 8.48], [10.75, 9.36, 2.66], [10.61, 6.52, 1.63], [2.31, 8.55, 10.17], [8.34, 1.85, 5.75], [2.35, 5.18, 1.5], [4.09, 8.82, 4.43], [8.1, 10.26, 10.64], [8.85, 2.62, 0.2], [0.79, 5.64, 3.87], [4.79, 5.05, 3.12], [6.41, 5.72, 8.95], [1.31, 2.83, 1.39], [2.05, 8.86, 7.14], [5.97, 10.26, 1.91], [3.0, 4.49, 6.97], [7.46, 4.72, 3.29], [6.33, 7.31, 4.06], [0.62, 10.3, 9.01], [4.09, 2.92, 1.49], [2.56, 7.65, 2.34], [1.1, 6.27, 10.04], [0.7, 6.23, 6.96], [6.44, 0.95, 7.59], [8.51, 5.64, 0.7], [5.47, 6.75, 6.8], [8.33, 9.85, 4.5], [10.31, 0.0, 6.21], [4.97, 3.38, 8.17], [4.05, 1.85, 5.95], [3.27, 0.15, 0.27], [3.09, 0.65, 8.24], [6.24, 3.95, 0.4], [10.26, 8.75, 0.07], [0.13, 0.35, 0.72], [2.13, 0.01, 5.32], [8.04, 8.58, 1.93], [10.6, 4.14, 5.9], [3.78, 5.39, 10.17], [9.34, 5.28, 9.05], [0.03, 1.39, 3.88], [2.21, 3.03, 9.32]], "Sn": [[10.24, 2.04, 1.59], [7.7, 4.5, 10.04], [2.82, 3.71, 0.22], [3.09, 2.58, 7.59], [9.54, 5.53, 7.05], [7.71, 1.36, 9.83], [4.5, 5.35, 8.26], [10.35, 2.18, 5.69], [9.9, 6.78, 10.45], [0.67, 7.5, 3.17], [1.43, 10.77, 7.26], [7.88, 10.77, 6.42], [1.41, 7.52, 8.47], [2.86, 6.9, 0.45], [7.16, 0.52, 3.27], [9.42, 9.57, 9.12], [4.65, 1.01, 1.4], [4.18, 0.0, 5.09], [1.74, 5.15, 5.57], [4.4, 7.11, 3.27], [0.39, 10.24, 4.41], [9.15, 5.43, 2.6], [6.57, 8.71, 0.52], [3.77, 7.97, 6.31], [6.61, 2.89, 6.93], [6.93, 7.51, 8.14]]}}, "density": {"method": "The volume that VASP's r²SCAN+rVV10 gave after the learned potential's quench.", "known_error": "It was 4% from the measured density (root mean square) in 45 oxide glasses and dense films.", "g_per_cm3": 6.38}, "thermal_conductivity": {"method": "Calculated by the harmonic theory of Allen and Feldman, in r²SCAN+rVV10 without spin, by our plane-wave PAW DFT code. That relaxed the cell's atoms again at its volume, to 0.003 eV/Å, and found its force constants by perturbation theory, at 500 eV and Γ. They were interpolated to 4×4×4 wavevectors, with the long-ranged forces of the Born charges. A mode's diffusivity sums its couplings to the others by the heat flux, and we gave that sum's delta function a Gaussian's standard deviation of 1.1 meV, which is four spacings of the lower half of the modes. The modes have Bose–Einstein statistics, and the structure is frozen at every temperature. Anharmonicity, the long free paths of sound waves, any electrons' heat and a film's interfaces are left out.", "known_error": "It usually reads low, and it failed its check on films. For about 55 bulk oxide glasses at room temperature, it gave a median 0.8 of the measured value, and 0.65 to 1.1 for eight in ten. About a quarter of those were measured as diffusivities, which we multiplied by our own heat capacities. For 19 oxide and nitride films the median was 0.8 too, but that range was 0.5 to 1.6, and it predicted the changes between one laboratory's films no better than assuming none. In–Zn and In–Ga–Zn oxides read 0.45 to 0.75, and no oxide of Hf or Zr could be checked. Other temperatures are nearly unchecked, and the cold values can be much lower still, as Si₃N₄'s was at 100 K.", "at_300_k_w_per_m_k": 0.82, "along_x_y_and_z_at_300_k_w_per_m_k": [0.784, 0.87, 0.804], "by_temperature_w_per_m_k": {"100 K": 0.439, "150 K": 0.59, "200 K": 0.694, "250 K": 0.768, "300 K": 0.82, "400 K": 0.884, "500 K": 0.919, "600 K": 0.94}}, "dielectric_response": {"method": "Perturbation theory in r²SCAN+rVV10 by our DFT code, on a shifted 2×2×2 mesh, with the ions' part from the harmonic modes at Γ. One soft mode can dominate that part in a cell.", "known_error": "These weren't themselves checked against measurements. In 356 oxide cells both constants were a median 2% above those of a method in VASP, whose static constant erred by about 25% against measured oxides. That one was 1.6 to 1.8 times too high for five of nine films with much La or Zr, and only 0.4 to 0.6 of the four highest measured constants, those of Nb₂O₅, SrTa₂O₆, LaLuO₃ and a bismuth borate.", "electronic_dielectric_constant": 4.21, "static_dielectric_constant": 13.9, "mean_born_charges_e": {"Ga": 3.1, "In": 3.41, "O": -2.07, "Sn": 4.11}}, "run_times": ["r²SCAN+rVV10 relaxation, perturbation theory with a field and Allen–Feldman sums in our DFT code (98 atoms): 662 s on 16 vCPUs (AMD EPYC)."]}